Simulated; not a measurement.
{"fragment": "MoBr2", "formula": "MoBr2", "face": "tetragonal MoSi₂(112)", "about": "Part of a network of reactions for the thermal atomic layer deposition of MoSi2 on itself. The slab was cut from the crystal at rev-vdW-DF2's lattice (a = 3.215, c = 7.867 Å), and is 8.3 Å thick, with its lowest 57% of atoms held and Si outermost. In rev-vdW-DF2 it had the lowest surface energy of 19 endings of 9 low-index faces that aren't polar, each in its smallest cell, at chemical potentials midway between those of the film's equilibria with its two neighbouring solids. In rev-vdW-DF2's tests of this slab with Cl, CO and an adatom, a finer k-mesh than the energies' moved an energy of adsorption by up to 0.02 eV (1.8%), a wider cell (where the site was the same) by 0.03 eV (2.3%), and more held layers by 0.09 eV (7.4%), where the percentages are of those energies' mean size. Its outer atoms shift off their symmetric places, in patterns that lie within 0.02 eV a cell of one another. The film is taken to be this form of the crystal, though it may grow in another, or be amorphous.", "method": "Plane-wave PAW DFT. rev-vdW-DF2 made the structures and vibrations, from starts that learned potentials proposed, and r²SCAN+rVV10, optB88-vdW and RPBE are single points on those structures. optB88-vdW is close kin to rev-vdW-DF2, so their agreement shows little, and RPBE has no dispersion, so it binds large fragments too weakly. A star marks what is adsorbed. Each fragment is alone in its cell on a clean face, where a film that grows is crowded and rough. Energies are electronic, with no zero-point energy unless they say so. The slab is Mo24Si60, with its lowest 48 atoms held, in a cell of 1.24 nm² by 25 Å, with a dipole correction. Its k-mesh is 2×2 shifted for structures and 3×3 for energies, which are extrapolated from a Gaussian smearing of 0.2 eV. Each energy had a search for lower electronic states. rev-vdW-DF2's also tested for a magnet, and the other methods have spin only where it found one. Free molecules and solids were relaxed in rev-vdW-DF2 too, in cells and meshes of their own, and each method has one cutoff for them and the slab. Atoms count as bonded within 1.22 times the sum of their covalent radii plus 0.1 Å, and hollows of different stacking aren't told apart. Wavenumbers are with the slab held still, so by the reduced mass the stretch of a bond to one of its atoms is too low, by up to about half where that atom is much the lighter.", "search": "The learned potential PET-MAD relaxed 112 starts, which were made by docking it at random sites. It then tried 64 changes to the lowest. Another learned potential relaxed 144 more starts. DFT relaxed 3 of the proposed structures.", "known_errors": ["Against 9 binding energies of H, O and small molecules on Ru, Rh and Ir, derived from measurements, the mean absolute error was 0.33 eV (29% of the mean size) in rev-vdW-DF2, 0.49 (43%) in r²SCAN+rVV10, 0.33 (29%) in optB88-vdW and 0.29 (25%) in RPBE. In rev-vdW-DF2, all of them were too strong. RPBE's error is mostly that of NH₃ and two alkanes, which it binds too weakly or not at all. In rev-vdW-DF2, 7 differences between them of over 0.2 eV (0.61 on average) were 25% off, and 100% had the right sign. So rev-vdW-DF2 missed our pass mark (0.2 eV and 25%, with differences under 50% off and 85% right in sign). Trends between faces are barely tested. No measured case had a halogen, a precursor or a large ligand, or was on Mo or a compound.", "In all 26 whole reactions that were checked against tabulated enthalpies (of metal halides, carbonyls and RuO₄), all four methods put the way from the gaseous precursor to the film too far uphill, by a mean 1.6 to 1.9 eV a molecule (47% to 57% of the mean size). Their spread doesn't show this error, and how it's shared among the steps is unknown.", "A random 75 early fragments were searched again, about three times as hard and from another seed. In rev-vdW-DF2 that found a state over 0.1 eV lower (3% of a mean formation energy) in 6 of them, by at most 0.8 eV. The larger ones among them had had about 50 to 65 starts on PET-MAD, where later ones have 112."], "first_starts_that_became_something_else_on_PET-MAD": {"MoBr* + Br*": 9}, "formation_energy_eV": {"reaction": "Mo(solid) + 2 HBr(g) → MoBr2* + H2(g)", "rev-vdW-DF2": -3.08, "r²SCAN+rVV10": -3.44, "optB88-vdW": -3.15, "RPBE": -2.59, "range": "0.85 eV, 28% of their mean size (0.36 eV without RPBE)", "signs": "agree"}, "in_rev-vdW-DF2": {"bonded": "Mo to 2 Mo and 5 Si; Br to 1 Si (×2)", "bonds_to_the_slab_Å": {"Mo1–Si(s)": [2.48, 2.48, 2.5, 2.5, 2.52], "Mo1–Mo(s)": [3.22, 3.24], "Br2–Si(s)": [2.46], "Br3–Si(s)": [2.45]}, "own_bonds_Å": {"Mo1–Br2": 2.71, "Mo1–Br3": 2.71}, "bader_charge_e": -0.76, "bader_charges_e": {"Mo1": 0.3, "Br2": -0.53, "Br3": -0.53}, "work_function_eV": {"clean": 4.58, "with_it": 4.8}, "d_band_centre_of_the_bonded_atoms_when_clean_eV": -0.28, "largest_move_of_a_slab_atom_Å": 0.27, "poses_and_their_eV_above_it_on_the_structures_mesh": [["Mo to 2 Mo and 5 Si; Br to 1 Si (×2)", 0.0], ["Mo to 2 Mo and 5 Si; Br to 1 Si", 0.15]], "structure_Å": "Mo1 0.00 0.00 0.74; Br2 0.81 -1.89 2.50; Br3 -1.90 0.79 2.51; Si(s) 0.04 0.06 -1.76; Mo(s) -0.76 2.51 -1.16; Mo(s) 2.49 -0.73 -1.17; Si(s) -1.56 -1.55 -0.49; Si(s) 1.59 1.58 -0.32; Si(s) -2.23 0.86 0.08; Si(s) 0.86 -2.24 0.07"}, "run_times": ["a search for a fragment's poses with the learned potential PET-MAD (87 atoms): 571 s on 16 vCPUs (AMD EPYC).", "relaxations with a learned potential, and not DFT (87 atoms): 18 s on one shared H100.", "rev-vdW-DF2 relaxation of a slab, 4 runs (84 to 87 atoms): 23 to 120 s each on 16 vCPUs (AMD EPYC).", "rev-vdW-DF2 single point on a slab, with a search for lower electronic states, 3 runs (84 to 87 atoms): 16 to 255 s each on 16 vCPUs (AMD EPYC).", "r²SCAN+rVV10 single point on a slab, with a search for lower electronic states, 2 runs (84 to 87 atoms): 92 to 131 s each on 16 vCPUs (AMD EPYC).", "optB88-vdW single point on a slab, with a search for lower electronic states, 2 runs (84 to 87 atoms): 29 to 54 s each on 16 vCPUs (AMD EPYC).", "RPBE single point on a slab, with a search for lower electronic states, 2 runs (84 to 87 atoms): 41 to 44 s each on 16 vCPUs (AMD EPYC).", "rev-vdW-DF2 force constants of an adsorbate by finite differences in the DFT code (87 atoms): 192 s on 16 vCPUs (AMD EPYC)."]}